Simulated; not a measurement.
{"compound": "Mo(C5H4tBu)2H2", "formula": "C18H28Mo", "g_per_mol": 340.4, "ligands_with_charges_guessed_from_their_bond_lengths": {"C5H4tBu": "CC(C)(C)c1cc[cH-]c1, bound by 5 C", "H": "[H-], bound by 1 H"}, "crystal": "The start is a measured structure (at 243 K, Shin et al., 2001, doi:10.1039/b100372k; COD 7010563). As it's used here, it's in P-1 and is made of molecules, with 2 C18H28Mo in a primitive cell.", "method": "Plane-wave PAW DFT in VASP 6.6.1, at 520 eV, without spin–orbit coupling. rev-vdW-DF2 relaxed the crystal, with its cell and in its starting symmetry unless a mode at Γ proved clearly unstable, and the free molecule. r²SCAN-D4, r²SCAN+rVV10 and, in all but the dearest crystals, PBE0-D4 are single points on those structures. The compound is taken to stay this crystal and to evaporate whole: melting, other crystal forms, the loss of a ligand and decomposition weren't calculated, so a value doesn't show that it can be sublimed. Each molecule is in a cube that keeps it over 9 Å from its images, with a dipole correction. The crystal's k-mesh is 2×2×2 for its energies, in a primitive cell of 8.0×10.2×11.1 Å. PBE0's exact exchange is cut off at 7 Å in both phases. No larger or smaller molecule was tried in the vapour. Every method shares rev-vdW-DF2's harmonic vibrations. The crystal has no thermal expansion or disorder, which overstates the entropy of sublimation and the pressure. The gas is ideal, with one conformer and any mirror image. Above its melting point the real pressure is the liquid's, which is lower. The vibrations come from finite differences, of 0.007 Å in the gas and 0.007 Å in the crystal, in a cell of 282 atoms at one k-point, with Phonopy and no dipole–dipole correction. Imaginary modes count as real, and none as under 8 cm⁻¹. By our own approximation, each group that can turn has a weak further spring, so that its entropy tends to a free rotor's and doesn't grow without limit.", "known_errors": ["In a check against measurements, rev-vdW-DF2 met our marks for enthalpies and temperatures, but missed our mark for changes between like compounds. They're mostly halides, carbonyls, cyclopentadienyls and β-diketonates, with no amide or alkoxide. Some vibrations, single points and gases' shapes were redone after its first scores.", "On 69 measured crystals the enthalpy's mean error was 13% in rev-vdW-DF2, 13% in r²SCAN-D4, 19% in r²SCAN+rVV10 and 11% in PBE0-D4, with biases of +8%, +3%, +17% and +3%. Part of that is the measurements', as two of one compound differ by 13% on average, in the 39 that have several. In rev-vdW-DF2 the change between 92 like pairs was off by 14 kJ/mol (81% of its mean size), with the right sign in 40 of the 53 changes of 10 kJ/mol or more.", "On 29, the kelvins at which a measured pressure is reached were off by 8%, 12%, 8% and 12%, in that order of methods, and the pressures by a mean 1.0, 1.6, 1.0 and 1.7 powers of ten. For the 16 metal-organics, hypothetical packings included, log10 of the calculated pressure over the measured one averaged +1.2, +1.9, +0.1 and +2.4, and 9 M(acac)3's entropies of sublimation were 12 to 20% too high, which r²SCAN+rVV10's high enthalpies offset.", "Hypothetical packings were off by 24% in 25 enthalpies and 15% in 6 temperatures, in rev-vdW-DF2. The worst temperature, ZrBr4's, was off by -44%.", "A second DFT program, our DFT code, repeated 44 early crystals' static energies on the same structures. It differed by a mean 1.5% in r²SCAN+rVV10, but was always lower in rev-vdW-DF2: by 4 to 7% for compounds with carbon, and by up to 18% for halides.", "In small crystals, 680 eV (six tested) or finer grids (five) moved the static energies by 0.6% at most. Another 3 Å on the least vacuum and the mesh's least repeat (eleven) moved them by up to 0.3%, or 2% in SbI3. A larger cell for the vibrations moved six crystals' entropies by up to 1.6%, and their lowest optical modes by up to 7%, but in 39 whose first cell had forces of over 0.04 eV/Å it moved the entropy by up to 6%, and in 17 of those a low mode by 10 to 58%. ", "For a random 30 early molecules of over 35 atoms, a longer search of the gas's shapes, from another seed, gained at most 0.6 kJ/mol (0.3% of the static energy). "], "spin": {"net_unpaired_electrons": "0", "about": "No other spin of the crystal's own molecule was calculated."}, "sublimation": [{"change": "Mo(C5H4tBu)2H2, crystal → Mo(C5H4tBu)2H2, gas", "static_energy_kJ_per_mol": {"rev-vdW-DF2": 121.0, "r²SCAN-D4": 107.1, "r²SCAN+rVV10": 125.6, "PBE0-D4": 103.5, "range": "22.1 kJ/mol, 19% of their mean size"}, "enthalpy_at_298_K_kJ_per_mol": {"rev-vdW-DF2": 116.1, "r²SCAN-D4": 102.1, "r²SCAN+rVV10": 120.6, "PBE0-D4": 98.6, "range": "22.0 kJ/mol, 20% of their mean size"}, "entropy_at_298_K_and_1_bar_J_per_mol_K": 232, "zero_point_change_kJ_per_mol": -3.7}], "vapour_pressure_over_the_crystal": {"°C": [25, 75, 125, 175], "log10_Pa": {"r²SCAN-D4": [-0.8, 1.8, 3.7, 5.2], "r²SCAN+rVV10": [-4.0, -1.0, 1.3, 3.0], "PBE0-D4": [-0.1, 2.3, 4.2, 5.6]}, "K_at_which_it_is_133_Pa_(1_Torr)": {"rev-vdW-DF2": 405, "r²SCAN-D4": 356, "r²SCAN+rVV10": 421, "PBE0-D4": 343, "range": "78 K, 20% of their mean size"}}, "parts_of_the_first_static_energy_kJ_per_mol": {"parting_the_rigid_molecules_in_rev-vdW-DF2": 123.1, "their_relaxing_in_the_gas_in_rev-vdW-DF2": -2.1, "the_D4_term_of_r²SCAN-D4": 73.9, "the_D4_term_of_PBE0-D4": 117.8}, "in_rev-vdW-DF2": {"mean_bonds_Å": {"measured": {"Mo–C": 2.299}, "relaxed_crystal": {"Mo–C": 2.299}, "gas": {"Mo–C": 2.296}}, "crystal": {"density_g_per_cm3": 1.432, "short_contacts_between_molecules_Å": {"H···H": 2.05, "C···H": 2.79, "C···C": 3.47, "Mo···C": 4.25}, "lowest_optical_modes_at_Γ_cm-1": "30 43 51 54 61 64 66 68 73 75 77 81", "space_group": "P-1", "hall_symbol": "-P 1", "cell_Å_and_degrees": [7.997, 10.154, 11.112, 78.951, 72.376, 67.092], "fractional_sites": "Mo 0.4551 0.3931 0.2906; C 0.1653 0.1278 0.3568; C 0.2938 0.1626 0.1219; C 0.4482 0.9361 0.2435; C 0.0800 0.6274 0.0916; C 0.0246 0.8534 0.1821; C 0.9278 0.6579 0.3219; C 0.3452 0.0997 0.2485; C 0.0775 0.6890 0.2083; C 0.6655 0.2024 0.3744; C 0.7391 0.2239 0.2399; C 0.4996 0.5805 0.3440; C 0.5901 0.5587 0.2125; C 0.5065 0.1622 0.3919; C 0.6238 0.1976 0.1764; C 0.3026 0.6243 0.3570; C 0.4483 0.5884 0.1462; C 0.4801 0.1582 0.2714; C 0.2689 0.6298 0.2366; H 0.1961 0.0799 0.4491; H 0.0734 0.0797 0.3399; H 0.0887 0.2442 0.3631; H 0.2181 0.2794 0.1220; H 0.2037 0.1121 0.1055; H 0.4192 0.1429 0.0414; H 0.5789 0.9116 0.1671; H 0.3590 0.8858 0.2260; H 0.4849 0.8858 0.3336; H 0.1881 0.6444 0.0078; H 0.1086 0.5111 0.1099; H 0.9427 0.6801 0.0685; H 0.0154 0.9016 0.2658; H 0.1285 0.8823 0.1015; H 0.8866 0.9026 0.1599; H 0.9615 0.5415 0.3455; H 0.7899 0.7042 0.2999; H 0.9151 0.7051 0.4071; H 0.7227 0.2092 0.4492; H 0.8635 0.2514 0.1939; H 0.5651 0.5733 0.4191; H 0.7401 0.5287 0.1694; H 0.4185 0.1393 0.4832; H 0.6473 0.1985 0.0747; H 0.1947 0.6485 0.4455; H 0.4728 0.5888 0.0444; H 0.2610 0.3945 0.2578; H 0.3019 0.3951 0.4342"}, "gas": {"Mo(C5H4tBu)2H2": {"search": "The learned potential OrbMol-v2 relaxed 24 shaken starts, with any groups turned, and no other isomer tried. DFT relaxed the shape that it has in the crystal's start, and the potential's lowest. They ended within 0.3 kJ/mol. One ring was then turned halfway to its next atom and it was relaxed again, which gained under 0.3 kJ/mol, if anything.", "ligand_atoms_at_bonding_distance": "Mo has 10 C and 2 H", "dipole_D": 0.92, "symmetry_within_0.3_Å": {"symmetry_number": 1}, "lowest_modes_cm-1": "26 44 45 64 116 118 168 194 196 202 226 237", "structure_Å": "Mo 0.315 0.054 0.692; C 0.840 -1.252 -3.102; C 2.278 -3.140 -2.295; C -0.166 -3.086 -1.727; C -3.551 2.774 -0.103; C -3.496 0.293 -0.475; C -2.179 1.811 -1.967; C 1.086 -2.222 -1.939; C -2.663 1.582 -0.529; C 2.058 -1.117 1.561; C 2.544 -0.013 0.778; C -0.341 1.317 2.463; C 0.458 2.104 1.563; C 1.406 -2.009 0.654; C 2.176 -0.233 -0.597; C -1.540 0.981 1.763; C -0.253 2.232 0.317; C 1.478 -1.484 -0.671; C -1.503 1.541 0.451; H 0.026 -0.553 -2.861; H 0.561 -1.816 -4.006; H 1.741 -0.666 -3.341; H 2.063 -3.701 -3.219; H 2.473 -3.863 -1.489; H 3.194 -2.550 -2.454; H -0.016 -3.835 -0.935; H -0.407 -3.628 -2.656; H -1.027 -2.461 -1.448; H -2.982 3.717 -0.130; H -4.412 2.869 -0.783; H -3.932 2.635 0.921; H -4.343 0.367 -1.175; H -2.883 -0.578 -0.750; H -3.910 0.116 0.530; H -3.041 1.840 -2.651; H -1.506 1.002 -2.285; H -1.643 2.768 -2.068; H 2.201 -1.279 2.625; H 3.125 0.826 1.151; H -0.113 1.068 3.495; H 1.417 2.559 1.793; H 0.926 -2.941 0.937; H 2.434 0.403 -1.438; H -2.352 0.385 2.170; H 0.070 2.802 -0.549; H -0.615 -0.362 -0.659; H -0.697 -1.167 1.296"}}}, "run_times": ["r²SCAN single point on a molecule, to choose its spin, in VASP (47 atoms): 49 s on 16 vCPUs (Intel Xeon).", "rev-vdW-DF2 relaxation of a crystal and its cell in VASP (94 atoms): 2,360 s on 16 vCPUs (Intel Xeon).", "rev-vdW-DF2 force constants of a crystal by finite differences in VASP, 11 runs (282 atoms): 2,167 to 3,248 s each on 32 vCPUs (AMD EPYC, Intel Xeon).", "phonons and free energies from the force constants, in Phonopy (94 atoms): 4 s on 4 vCPUs (Intel Xeon).", "single points on a crystal, up to r²SCAN+rVV10, in VASP (94 atoms): 530 s on 16 vCPUs (AMD EPYC).", "single points on a crystal, up to PBE0, in VASP (94 atoms): 3,384 s on 16 vCPUs (AMD EPYC).", "rev-vdW-DF2 single point on a molecule in its crystal's shape, in VASP (47 atoms): 169 s on 16 vCPUs (AMD EPYC).", "a search of a molecule's shapes, with the learned potential OrbMol-v2 (47 atoms): 164 s on 8 vCPUs (Intel Xeon).", "rev-vdW-DF2 relaxation of a molecule in VASP, 3 runs (47 atoms): 912 to 2,506 s each on 16 vCPUs (AMD EPYC, Intel Xeon).", "rev-vdW-DF2 force constants of a molecule by finite differences in VASP, 4 runs (47 atoms): 1,548 to 2,148 s each on 16 vCPUs (AMD EPYC, Intel Xeon).", "single points on a molecule, up to r²SCAN+rVV10, in VASP (47 atoms): 520 s on 16 vCPUs (AMD EPYC).", "single points on a molecule, up to PBE0, in VASP (47 atoms): 587 s on 16 vCPUs (AMD EPYC)."]}